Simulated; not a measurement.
{"formula": "Pd2Al3", "space_group": "P-3m1", "property": "relaxed structure and formation energy", "method": {"name": "r²SCAN", "program": "dft", "known_error": "On alloys and other crystals with few anions or none in our tests, it missed measured formation enthalpies by 0.05 eV per atom and volumes by 1.5% on average."}, "notes": ["A learned potential took the relaxation's first steps, and DFT finished it. No distortion of lower symmetry was looked for, except any that an order of spins or orbitals brings, so the crystal may be unstable against one.", "The hull is built from a list of measured and predicted phases of these elements, in the same method. Most of those were relaxed by a learned potential and then loosely by DFT, which in a few left the potential's cell as it was.", "In our tests the cohesive energies of 22 transition metals missed by 0.4 eV per atom on average, and a compound carries its elements' errors in proportion.", "The states at the Fermi level are averaged over about 0.1 eV.", "A label such as Al1 counts that element's sites, in the structure's order.", "The formation energy is relative to fcc Pd (ferromagnetic in r²SCAN, unlike the real metal; the moments lower it by about 10 meV per atom) and fcc Al.", "Our list of phases has no other structure of this formula, so none was compared."], "structure": {"cell": {"a": 4.223, "c": 5.149}, "sites": [["Pd", "2d", "1/3", "2/3", 0.1568], ["Al", "1a", 0, 0, 0], ["Al", "2d", "1/3", "2/3", 0.6459]], "relaxed_in": "r²SCAN", "before_relaxation": {"source": "a calculated one from the Materials Project", "space_group": "P-3m1", "cell": {"a": 4.212, "c": 5.172}, "sites": [["Pd", "2d", "1/3", "2/3", 0.1569], ["Al", "1a", 0, 0, 0], ["Al", "2d", "1/3", "2/3", 0.6449]]}}, "values": {"formation_energy_eV_per_atom": -0.804, "energy_above_hull_meV_per_atom": 0, "cohesive_energy_eV_per_atom": 4.6, "band_gap_eV": 0.0, "states_at_fermi_level_per_eV_per_atom": 0.22, "unenhanced_sommerfeld_coefficient_mJ_per_K2_per_mol_of_atoms": 0.51, "density_g_per_cm3": 6.14, "volume_Å3_per_atom": 15.9, "magnetic_order": "none", "dimensions_of_bonding": 3, "is_polar": false, "nearest_neighbours_Å": {"Pd–Al": 2.52}, "neighbours": {"Pd": "8 Al at 2.52 to 2.64 Å and 3 Pd at 2.92 Å", "Al1": "6 Pd at 2.57 Å and 6 Al at 3.04 Å", "Al2": "5 Pd (1 at 2.52, 1 at 2.63 and 3 at 2.64 Å) and 6 Al (3 at 2.86 and 3 at 3.04 Å)"}, "lowest_mixture_of_other_formulas": [{"formula": "PdAl", "space_group": "P2_13", "share_of_atoms": 0.554, "formation_energy_eV_per_atom": -0.926, "structure_is_from": "the Materials Project"}, {"formula": "Pd8Al21", "space_group": "I4_1/a", "share_of_atoms": 0.446, "formation_energy_eV_per_atom": -0.556, "structure_is_from": "the Materials Project"}], "energy_above_that_mixture_meV_per_atom": -43}, "measured": ["Measured: density 6.132 g/cm³ (X-ray)."], "notes_on_the_results": {"notes": ["The relaxed crystal is itself among the listed phases, one from the Materials Project, and the Materials Project or the COD lists a sample in its space group.", "No lower state came from starting with parallel spins."]}, "run_times": {"relaxation_and_ground_state": ["r²SCAN single point, 5 runs (5 atoms): from 4 s (525 k-points, light settings) to 8 s (525 k-points, spin-polarised, light settings) on 4 vCPUs (AMD EPYC), summing to 25 s.", "r²SCAN relaxation (5 atoms, 486 k-points, 5 steps): 10 s on 4 vCPUs (AMD EPYC).", "r²SCAN single point with band energies (5 atoms, 648 k-points, bands at 330 k-points): 7 s on 4 vCPUs (AMD EPYC).", "Together these used 2.8 vCPU-minutes."]}}